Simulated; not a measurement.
{"material": "amorphous As₁₃Se₅₈S₂₉", "nominal_atomic_percent": {"As": 13.0, "S": 29.0, "Se": 58.0}, "how_its_cells_were_made": "A learned potential (a NEP) cooled 6 melts of about 100 atoms (starting temperature 1200 K) at 0.7 K/ps, under 0.3 GPa, and another, PET-MAD, annealed them. VASP, in r²SCAN+rVV10 without spin, then relaxed each glass's atoms and volume at 0 K. The melts were cooled under a load, which was chosen to bring six trial glasses near their measured densities. So fast a quench leaves more disorder than a real glass has, and the composition may really crystallise or unmix.", "cell": "Number 4 of 6. One cell's values scatter about the glass's.", "atoms_in_the_cell": {"As": 14, "S": 30, "Se": 60}, "structure": {"method": "A learned potential's quench, last relaxed in r²SCAN+rVV10 by our DFT code.", "cubic_cell_side_angstrom": 14.633, "positions_angstrom": {"As": [[12.74, 6.87, 9.84], [6.05, 14.52, 11.6], [2.15, 12.2, 4.39], [12.15, 5.16, 12.74], [4.66, 9.47, 7.74], [0.34, 5.99, 7.37], [2.13, 2.2, 14.46], [5.03, 10.86, 4.61], [8.1, 0.89, 9.16], [10.41, 9.64, 10.75], [13.45, 1.96, 11.84], [3.32, 1.44, 2.71], [1.27, 10.78, 7.49], [12.18, 0.34, 2.08]], "S": [[11.67, 0.71, 9.21], [8.52, 11.05, 4.67], [7.3, 0.87, 1.95], [1.86, 12.78, 6.59], [10.04, 8.69, 14.25], [7.47, 13.74, 7.87], [1.77, 8.31, 13.15], [4.57, 2.38, 7.27], [6.39, 7.91, 5.36], [4.27, 12.91, 3.94], [0.15, 1.31, 10.14], [6.72, 14.59, 6.17], [12.63, 13.43, 6.48], [2.87, 10.05, 4.63], [7.65, 4.23, 8.81], [6.37, 11.23, 14.26], [6.83, 7.4, 13.16], [6.05, 9.36, 9.55], [3.09, 6.68, 4.75], [10.97, 8.46, 5.0], [14.22, 8.77, 3.59], [3.15, 1.99, 12.41], [11.25, 0.88, 4.06], [11.3, 6.2, 1.78], [9.6, 5.7, 6.44], [5.33, 11.42, 6.81], [0.01, 13.29, 12.51], [11.71, 8.75, 9.11], [12.7, 7.25, 12.07], [7.61, 7.77, 3.69]], "Se": [[14.33, 4.14, 12.28], [1.08, 2.33, 3.14], [9.77, 2.65, 11.76], [2.06, 7.5, 6.52], [10.8, 4.55, 10.82], [0.11, 6.72, 3.0], [3.9, 3.24, 1.25], [7.99, 4.2, 6.62], [1.37, 4.06, 8.35], [0.21, 9.44, 14.16], [10.95, 3.06, 3.71], [2.25, 6.51, 14.39], [5.15, 13.14, 0.16], [6.48, 0.34, 14.49], [14.46, 11.79, 9.12], [10.43, 8.21, 1.77], [11.96, 11.43, 11.38], [11.72, 11.64, 0.47], [14.44, 0.62, 13.63], [6.86, 9.02, 2.08], [13.09, 8.55, 5.49], [7.98, 8.97, 8.52], [0.26, 0.51, 4.38], [8.97, 7.01, 13.28], [3.33, 10.17, 1.19], [11.44, 4.66, 7.04], [2.91, 10.22, 9.22], [4.3, 5.47, 9.11], [10.6, 13.13, 1.84], [12.54, 4.22, 4.97], [2.61, 0.05, 0.83], [4.58, 0.25, 6.68], [13.33, 2.17, 8.72], [14.05, 13.61, 2.82], [3.63, 3.41, 5.57], [12.64, 11.57, 7.66], [5.11, 6.07, 5.47], [10.79, 12.53, 13.04], [9.22, 10.87, 9.05], [10.96, 14.63, 7.29], [7.88, 3.41, 12.9], [4.54, 10.14, 13.74], [6.03, 1.74, 10.09], [9.18, 1.7, 1.21], [7.83, 11.21, 2.59], [8.35, 14.0, 11.03], [13.4, 6.3, 1.1], [10.68, 10.71, 4.74], [1.33, 3.17, 6.15], [1.43, 11.29, 0.54], [8.73, 3.87, 0.43], [5.98, 5.99, 0.09], [4.15, 7.0, 1.1], [2.11, 12.88, 12.24], [4.39, 3.83, 12.53], [4.9, 12.75, 10.35], [3.46, 5.6, 11.31], [0.38, 7.47, 9.27], [2.88, 13.85, 10.13], [6.58, 6.08, 9.32]]}}, "density": {"method": "The volume that VASP's r²SCAN+rVV10 gave after the learned potential's quench.", "known_error": "It was about 4% under the measured density in 32 chalcogenide glasses and films.", "g_per_cm3": 3.58}, "thermal_conductivity": {"method": "Calculated by the harmonic theory of Allen and Feldman, in r²SCAN+rVV10 without spin, by our plane-wave PAW DFT code. That relaxed the cell's atoms again at its volume, to 0.003 eV/Å, and found its force constants by perturbation theory, at 300 eV and Γ. They were interpolated to 4×4×4 wavevectors, with the long-ranged forces of the Born charges. A mode's diffusivity sums its couplings to the others by the heat flux, and we gave that sum's delta function a Gaussian's standard deviation of 0.4 meV, which is four spacings of the lower half of the modes. The modes have Bose–Einstein statistics, and the structure is frozen at every temperature. Anharmonicity, the long free paths of sound waves, any electrons' heat and a film's interfaces are left out.", "known_error": "It usually reads low, and it failed its check on changes. For about 35 chalcogenide glasses and films at room temperature, it gave a median of about 0.75 of the measured value, and 0.6 to 1.15 for eight in ten. Most bulk selenides read about 0.7, as did Ge₂Sb₂Te₅, the best-measured film, while one laboratory's films and two Te-rich glasses mostly read high. It followed the changes among bulk Ge–Ga–Se glasses, but among like tellurides it did worse than assuming none. Other temperatures are unchecked, and many such glasses soften or crystallise below 600 K.", "cautions": ["Some of these results are doubtful; see the notes after them."], "at_300_k_w_per_m_k": 0.129, "along_x_y_and_z_at_300_k_w_per_m_k": [0.145, 0.132, 0.109], "by_temperature_w_per_m_k": {"100 K": 0.12, "150 K": 0.125, "200 K": 0.127, "250 K": 0.128, "300 K": 0.129, "400 K": 0.129, "500 K": 0.13, "600 K": 0.13}, "notes_on_the_results": {"cautions": ["In this cell, some interpolated modes away from Γ are imaginary, and are left out."]}}, "dielectric_response": {"method": "Perturbation theory in r²SCAN+rVV10 by our DFT code, on one shifted k-point, with the ions' part from the harmonic modes at Γ. One soft mode can dominate that part in a cell.", "known_error": "These weren't checked against measurements, and defect levels in a quenched cell's gap can inflate them. In 99 chalcogenide cells the electronic constant was a median 6% above that of a method in VASP, and the static one 9%.", "electronic_dielectric_constant": 6.12, "static_dielectric_constant": 7.42, "mean_born_charges_e": {"As": 1.65, "S": -0.59, "Se": -0.09}}, "run_times": ["r²SCAN+rVV10 relaxation, perturbation theory with a field and Allen–Feldman sums in our DFT code (104 atoms): 1,196 s on 16 vCPUs (AMD EPYC)."]}